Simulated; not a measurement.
{"formula": "La2MgCu", "space_group": "P4/mmm", "property": "electric field gradients and quadrupole couplings", "method": {"name": "r²SCAN", "program": "dft", "known_error": "In our tests on 74 crystals, 83 quadrupole couplings of various elements lay typically 10% from the measured ones, and within 25% four times in five, though small ones can be far off."}, "notes": ["The gradients are for atoms at rest. Vzz is the tensor's principal value of largest size. A coupling is the size of eQVzz/h, for the isotope's tabulated quadrupole moment Q (Stone, IAEA, INDC(NDS)-0833, 2021)."], "caution": "Some of these results are doubtful; see the notes after them.", "structure": {"cell": {"a": 3.756, "c": 7.864}, "sites": [["La", "2g", 0, 0, 0.2884], ["Mg", "1c", 0.5, 0.5, 0], ["Cu", "1d", 0.5, 0.5, 0.5]], "relaxed_in": "r²SCAN", "starting_structure": "a calculated one from the Alexandria database"}, "values": {"sites": {"La": {"Vzz_1e21_V_per_m2": 3.22, "asymmetry": 0.0, "isotope": "139La", "quadrupole_coupling_size_MHz": 16.0, "highest_NQR_line_MHz": 3.43}, "Mg": {"Vzz_1e21_V_per_m2": 0.13, "asymmetry": 0.0, "isotope": "25Mg", "quadrupole_coupling_size_MHz": 0.649, "highest_NQR_line_MHz": 0.195}, "Cu": {"Vzz_1e21_V_per_m2": -0.34, "asymmetry": 0.0, "Vzz_axis": "along c", "isotope": "63Cu", "quadrupole_coupling_size_MHz": 1.81, "highest_NQR_line_MHz": 0.904}}}, "ground_state": {"method": "r²SCAN", "program": "dft", "energy_above_hull_meV_per_atom": 36, "magnetic_order": "none"}, "notes_on_the_results": {"notes": ["By Löwdin's projections, Cu's d orbitals hold 9.69 electrons, and dxy + dx²−y² − (dxz + dyz)/2 − dz² is −0.01, with z along the axis of Vzz. These counts move charge from anions to cations, so they compare only between sites with like neighbours, and to about 0.03 electron. A positive imbalance makes Vzz more positive, but uneven p orbitals, which aren't counted, often outweigh it.", "At La and Mg, a coarser mesh of k-points may change the gradient by up to a quarter, or by 0.04 × 10²¹ V/m² where it is small."]}, "run_times": {"this_property": ["r²SCAN single point with electric field gradients (4 atoms, 8,820 k-points): 19 s on 16 vCPUs (AMD EPYC).", "r²SCAN single point with electric field gradients (4 atoms, 3,388 k-points): 31 s on 4 vCPUs (AMD EPYC).", "r²SCAN single point (4 atoms, 1,960 k-points): 26 s on 4 vCPUs (AMD EPYC).", "Together these used 8.9 vCPU-minutes."]}}